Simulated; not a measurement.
{"property": "XPS core-level shifts at a defect", "host": "Hf₀.₅Zr₀.₅O₂ in hafnia's polar orthorhombic form, with Hf and Zr in alternate (001) planes", "formula": "HfZrO4", "space_group": "Pc", "defect": "Y on a site of Zr next to an interstitial H", "symbol": "Y_Zr–H_i(-2)", "charge": -2, "series": ["Core-level shifts of Y in Hf₀.₅Zr₀.₅O₂ in hafnia's polar orthorhombic form, with Hf and Zr in alternate (001) planes", "Core-level shifts of the host's atoms around a guest on a site of Zr next to an interstitial H in Hf₀.₅Zr₀.₅O₂ in hafnia's polar orthorhombic form, with Hf and Zr in alternate (001) planes"], "method": "Every value is calculated by DFT, and not measured, in the plane-wave PAW program VASP 6.6.1. The cell has 144 sites, on a lattice from r²SCAN in our DFT code, with one mean-value k-point, a cutoff of 410 eV and the PAW files H, Hf_sv_GW, O, Y_sv and Zr_sv. The start is the lowest state of this charge in an earlier search of many sites, shapes and spins, in r²SCAN and HSE06. Its relaxation is in the meta-GGA r²SCAN, as a closed shell. That state's bonds, charges and core levels are used to choose at most three atoms, within 5.5 Å of the defect. On that structure, r²SCAN, the screened hybrid HSE06 and the GGA PBEsol give each one's binding energy as the difference of two total energies (ΔSCF), without and with a whole core hole. Its electron leaves the cell, the valence electrons relax, and the atoms and the other core electrons are held. The hole has no spin, and there is no spin–orbit coupling. Such an energy holds a constant of the PAW file, so only its shift is given, from a reference in the same supercell. Our own code aligns each cell with the perfect one by its far atoms' core levels, and takes out the potential of a charged defect's images, as Kumagai and Oba's point charges (Phys. Rev. B 89, 195205) in the crystal's calculated static permittivity. Bader charges are from critic2, with the smooth valence density summed in the whole density's basins, so they can differ from all-electron ones. The warm-ups start from neutral atoms' density, which in a charged cell draws a harmless warning from VASP's mixer (BRMIX).", "definitions": "A positive shift is to a higher binding energy. It's that between two peaks of one sample, with one Fermi level, in the limit of few defects. A defect that moves the Fermi level also moves all the peaks together, which isn't counted. A charged defect's own potential is counted, with no screening by free carriers or by a nearby defect of the other sign. The initial-state part is from the Kohn–Sham core level in the ground state, and the screening part is the rest, which is negative where the electrons screen the hole better than at the reference. The final state is the one that an SCF with a closed shell reached, and there are no satellites, widths or intensities. Few atoms lie beside a dilute defect, so a shift doesn't show that its peak could be seen. A small v is a vacancy.", "lab_check": "This method missed its lab check, whose mark was a mean miss of 25%. On 36 shifts of a host's atom with one or two known bonds changed, r²SCAN's mean miss was 0.63 eV, or 56% of the measured shifts' mean size (59% in HSE06 and 52% in PBEsol). Of the 34 that were measured at 0.3 eV or more, it gave 33 the right sign and 1 almost no shift, but it gave the smaller shift of Si–H in silicon the wrong sign. All are lines of O, C, Si, Ge or As, so no metal's line was checked, and none was measured at a lone defect in a bulk crystal. They are of the same bond at a surface, at an interface or in a film, where its strain, screening and charge differ. Our shift was too large in 13 of the 14 where our defect was charged (mostly O–H), and too small in 15 of the 22 where it was neutral. On 6 shifts between two forms of a guest, mostly in heavily doped or implanted samples, r²SCAN's mean miss was 2.55 eV (89%), with every sign right. Most of that miss is from two shifts in SiO₂ between forms of opposite charge, which it made about 2.5 times too large.", "known_error": "In our tests in r²SCAN, a cell about twice as large moved 35 shifts at 16 charged defects by a mean 0.02 eV (1.5% of their mean size) and at most 0.08, and 12 shifts at 6 neutral ones by a mean 0.04 eV (6%) and at most 0.15, at a deep defect in silicon. A cutoff of 600 eV with harder PAW files for the light elements moved 20 shifts by a mean 0.01 eV (0.7%). Like atoms' core levels in the perfect cells differ by up to 0.04 eV, and mostly by under 0.01, so a shift of under 0.1 eV means little. Searching 61 defects again, with three times the random moves, found a lower state at 7 of their 183 stable charges (4%).", "notes": ["H has no core level.", "In our tests on a few gas molecules, this PAW file for Hf, with its frozen core, made Hf 4f shifts from the HfO₂ molecule's line about 0.3 eV (19%) larger than all-electron ΔSCF's in PySCF."], "lines": [{"line": "Y 3d", "atom": "Y1", "which": "the defect's own Y", "neighbours_in_r²SCAN": "7 O at 2.22 to 2.44 Å and 1 H at 2.39 Å", "Bader_charge_in_r²SCAN_e": 2.23, "against": "the line of Y_Hf(-1) in the same crystal", "shift_eV": {"r²SCAN": 0.14, "HSE06": 0.14, "PBEsol": 0.11}, "agreement_between_methods": "The three methods agree on the sign. They span 0.03 eV, or 23% of their mean size.", "parts_in_r²SCAN_eV": {"initial_state": 0.22, "screening": -0.08}, "alignment_and_images_included_in_r²SCAN_eV": -0.12, "reference_sites_in_r²SCAN": [{"neighbours": "7 O at 2.16 to 2.35 Å", "Bader_charge_e": 2.24}]}, {"line": "O 1s", "atom": "O5", "which": "the O whose bonds the defect changes most, or one of several such, which is on or near a site of its own, 2.2 Å from the nearest part of the defect", "neighbours_in_r²SCAN": "2 Hf at 2.06 to 2.32 Å, 1 Zr at 2.21 Å, 1 Y at 2.22 Å and 3 O at 2.41 to 2.59 Å", "Bader_charge_in_r²SCAN_e": -1.34, "against": "the line of O on the same kind of site in the perfect crystal", "shift_eV": {"r²SCAN": -0.47, "HSE06": -0.46, "PBEsol": -0.4}, "shift_from_the_mean_line_of_all_its_sites_eV": {"r²SCAN": -0.69, "HSE06": -0.7, "PBEsol": -0.63}, "agreement_between_methods": "The three methods agree on the sign. They span 0.07 eV, or 16% of their mean size.", "parts_in_r²SCAN_eV": {"initial_state": -0.5, "screening": 0.03}, "alignment_and_images_included_in_r²SCAN_eV": -0.29, "reference_sites_in_r²SCAN": [{"share": 0.25, "neighbours": "2 Hf at 2.12 to 2.24 Å and 2 Zr at 2.15 to 2.26 Å", "Bader_charge_e": -1.34, "shift_from_the_mean_eV": 0.21}, {"share": 0.25, "neighbours": "2 Hf at 2.13 to 2.25 Å and 2 Zr at 2.13 to 2.26 Å", "Bader_charge_e": -1.34, "shift_from_the_mean_eV": 0.23}, {"share": 0.25, "neighbours": "2 Hf at 2.04 to 2.13 Å and 1 Zr at 2.17 Å", "Bader_charge_e": -1.32, "shift_from_the_mean_eV": -0.22}, {"is_this_atom's": true, "share": 0.25, "neighbours": "2 Zr at 2.04 to 2.16 Å and 1 Hf at 2.13 Å", "Bader_charge_e": -1.32, "shift_from_the_mean_eV": -0.22}]}, {"line": "Hf 4f", "atom": "Hf3", "which": "the Hf whose bonds the defect changes most, or one of several such, which is on or near a site of its own, 2.0 Å from the nearest part of the defect", "neighbours_in_r²SCAN": "1 H at 2.01 Å and 7 O at 2.02 to 2.26 Å", "Bader_charge_in_r²SCAN_e": 2.59, "against": "the line of Hf in the perfect crystal", "shift_eV": {"r²SCAN": -0.56, "HSE06": -0.6, "PBEsol": -0.55}, "agreement_between_methods": "The three methods agree on the sign. They span 0.05 eV, or 9% of their mean size.", "parts_in_r²SCAN_eV": {"initial_state": -0.45, "screening": -0.11}, "alignment_and_images_included_in_r²SCAN_eV": -0.29, "reference_sites_in_r²SCAN": [{"neighbours": "7 O at 2.04 to 2.25 Å", "Bader_charge_e": 2.66}]}], "structure_in_r²SCAN": {"shape": "One Y lies on a 7-fold site of Zr, with 7 O at 2.22 to 2.44 Å and 1 H at 2.39 Å. One H lies between the sites, with 1 Hf at 2.01 Å, 1 Zr at 2.07 Å, 5 O at 2.19 to 2.40 Å and 1 Y at 2.39 Å. Those two atoms are 2.39 Å apart. Of the host's other atoms, these have drawn together: Hf–O from 3.28 to 2.32 Å.", "largest_force_eV_per_Å": 0.02, "triplet_above_the_closed_shell_at_this_structure_and_k_point_eV": 4.17, "nearest_and_most_shifted_atoms": {"columns": "atom, x, y and z (Å from the defect's middle), Bader charge (e), and initial-state shift (eV; Hf 4f, O 1s, Y 3d and Zr 3d) from its own site in the perfect crystal, or for one of the defect's own atoms from its reference", "rows": ["Y1 -0.209 -1.156 -0.214 +2.23 +0.22", "H2 0.209 1.157 0.214 -0.55 –", "Hf3 0.070 1.449 2.201 +2.59 -0.45", "Zr4 2.215 1.392 -0.224 +2.60 -0.28", "O5 0.986 0.141 -1.567 -1.34 -0.50", "O6 1.198 -2.308 1.067 -1.36 -0.51", "O7 1.202 2.965 1.050 -1.34 -0.38", "O8 -2.056 -0.205 -1.073 -1.33 -0.37", "O9 1.842 0.404 1.616 -1.32 -0.04", "O10 -0.866 -0.291 1.801 -1.33 -0.53", "O11 -1.563 2.454 1.011 -1.34 -0.16", "O12 -1.368 -2.667 -1.574 -1.36 -0.55", "O13 -1.541 -2.669 1.059 -1.35 -0.44", "O14 1.392 -2.417 -1.560 -1.32 -0.53", "O15 1.265 2.761 -1.564 -1.35 -0.10", "O16 -1.304 2.378 -1.589 -1.35 -0.26", "O17 3.980 -2.607 -1.534 -1.33 -0.40"]}, "references": {"Y_Hf(-1)": "One Y lies on a 7-fold site of Hf, with 7 O at 2.16 to 2.35 Å."}, "primitive_cell_Å": ["0.0000 5.0511 0.0000", "-0.0077 0.0000 5.0781", "5.2654 0.0000 -0.0080"], "supercell_matrix": [[-2, 1, -1], [1, -2, -1], [-1, -2, 1]], "nearest_image_Å": 12.5}, "run_times": ["r²SCAN relaxation in VASP, with core levels and a triplet's single point, 2 runs (144 to 145 atoms): 839 to 928 s each on 16 vCPUs (AMD EPYC).", "r²SCAN relaxation of the perfect cell in VASP, with core levels (144 atoms): 748 s on 16 vCPUs (AMD EPYC).", "r²SCAN single point in VASP, and its Bader charges in critic2, 3 runs (144 to 145 atoms): 177 to 243 s each on 16 vCPUs (AMD EPYC, Intel Xeon).", "r²SCAN single points without a core hole and with each, in VASP, from a semilocal warm-up, 4 runs (144 to 145 atoms): 438 to 1,486 s each on 16 vCPUs (AMD EPYC).", "HSE06 single point without a core hole, in VASP, from a semilocal warm-up, 3 runs (144 to 145 atoms): 1,276 to 2,113 s each on 16 vCPUs (AMD EPYC).", "HSE06 single point with a core hole, in VASP, from a semilocal warm-up, 9 runs (144 to 145 atoms): 953 to 1,885 s each on 16 vCPUs (AMD EPYC, Intel Xeon).", "PBEsol single points without a core hole and with each, in VASP, from a semilocal warm-up, 4 runs (144 to 145 atoms): 208 to 619 s each on 16 vCPUs (AMD EPYC, Intel Xeon).", "PBEsol single point without a core hole, in VASP, from a semilocal warm-up (144 atoms): 122 s on 16 vCPUs (AMD EPYC)."]}